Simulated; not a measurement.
{"what": "The passage of one Mo atom through graphene with a single C vacancy, at 4% biaxial tension.", "series": ["Metals through graphene with a single C vacancy, at 4% biaxial tension (the metal changes)", "Mo through graphene with a single C vacancy, under biaxial tension (the strain changes)"], "method": "Plane-wave PAW DFT in our DFT code, with a smooth cutoff about 450 eV, Gaussian smearing of 0.05 eV, a dipole correction and a search for lower electronic states at each minimum and top. Structures, and every value that names no other method, are from r²SCAN+rVV10 on a shifted 2×2 k-mesh, at its own lattice constant. The values of HSE06+rVV10, rev-vdW-DF2, RPBE are single points at those structures, and not their own minima or saddles. HSE06's rVV10 has our DFT code's own fitted damping. RPBE has no dispersion. Each value under energies includes the change that r²SCAN+rVV10 gave on a shifted 4×4 k-mesh. The periodic cell is neutral, with one guest, and the sheet free-standing, with no substrate, metal film or field. Energies are static, with no zero-point or thermal terms, and with collinear spin and no spin–orbit coupling.", "search": "The learned potential PET-MAD-S 1.6 proposed the structures: it dropped the atom on up to ten spots of each face (or of one, where they're alike) and put it at 16 random places in the sheet, all within 2.3 Å of the defect's middle, and relaxed 8 ways through, of which 1 had its minima relaxed in DFT. The minima and tops given here were then relaxed in r²SCAN+rVV10, with every atom free and the cell fixed, the tops by a climbing elastic band. The atom was also dropped into the widest channel in r²SCAN+rVV10 itself. The path is the lowest over all those hops, which may be joined through copies by symmetry. Hops that looked far lower than the highest weren't climbed. No path was tried on which the atom stays behind in place of one of the sheet's, so a lower route may exist.", "lab_check": "The barriers are unchecked, as we found no measured one for a metal's passage through a known opening. Against related measurements, mostly on supported sheets or bulk crystals, r²SCAN+rVV10 missed two of our marks. Taking a top under the free atom's energy plus 0.3 eV as passable, it gave 4 of 5 reported outcomes (3 of them inferred with DFT's help), but not the only one that was blocked, Au at bilayer silica. For K on graphene it gave a binding 46% (0.46 eV) stronger, and a height just over 7% lower, than those on graphite, against marks of 25% and 7%. It met our marks on 6 bond lengths in graphene's holes (1.2% off on average; 4 are EXAFS fits of N-doped carbon powders) and on adatoms' sites and magnetism (5 of 6 right, but not Co's site).", "known_errors": "The search can miss a lower path or minimum. A second one, with other random starts and twice the effort, moved 5 of 58 random cases' barriers by over 0.1 eV: one down by 0.4 eV (53%), and four up by 8 to 14%. Another learned potential led DFT to a barrier over 0.1 eV lower in 2 of 27 (by 4 to 5%), and to such a deeper minimum in 1 of 28 (by 7% of its binding). Cells about twice as large moved 10 barriers by 0.05 eV on average (1.5% of their mean, but 45% of the smallest), and their binding energies by up to 7%, though the cases that depend most on the k-mesh weren't among them. In 4 cases VASP, on the same structures, differed by up to 0.02 eV in the barrier (at most 8%) and up to 0.13 eV in the binding energy (29% of that one).", "definitions": "A minimum counts if the guest has pulled none of the sheet's atoms from its place and lies within 3.1 Å of the defect's axis, or else only where no other was found. A landing is the lowest such one that an atom dropped from that side relaxed into, which can lie within the sheet, or at which the proposed paths stopped at over 0.5 Å from the middle on that side, if the way from there has the same top. A barrier is the path's top over that landing, so it leaves out the energy to get away again afterwards. The binding energy is the free atom's and the empty sheet's, less that of the deepest minimum that counts, which needn't lie on the path. A height is over the sheet's middle plane, as that lies about the atom. The solid metal is bcc Mo.", "empty_sheet": {"cell": "C71", "unstrained_lattice_constant_A": 2.455, "faces_are_alike": true, "widest_straight_channel_radius_to_the_nuclei_A": 1.65, "buckling_A": 0.0, "cell_moment_muB": {"r²SCAN+rVV10": 2.0, "HSE06+rVV10": 2.0, "rev-vdW-DF2": 2.0, "RPBE": 2.0}, "work_function_of_the_upper_face_eV": 4.64, "about": "This is the lowest form that was found from starts near the plain cut. One whose atoms have hopped to other sites could be lower.", "largest_move_as_the_opening_relaxed_A": 0.21}, "free_atom_moment_muB": {"r²SCAN+rVV10": 6.0, "HSE06+rVV10": 6.0, "rev-vdW-DF2": 6.0, "RPBE": 6.0}, "outcome": "In r²SCAN+rVV10 the opening holds the atom 7.4 eV more tightly than the perfect sheet does, so getting away costs more than passing.", "energies": {"barrier_from_above_eV": {"r²SCAN+rVV10": 2.64, "HSE06+rVV10": 2.57, "rev-vdW-DF2": 2.79, "RPBE": 3.03}, "binding_energy_eV": {"r²SCAN+rVV10": 7.88, "HSE06+rVV10": 8.17, "rev-vdW-DF2": 8.63, "RPBE": 7.6}, "top_over_the_free_atom_eV": {"r²SCAN+rVV10": -5.24, "HSE06+rVV10": -5.6, "rev-vdW-DF2": -5.83, "RPBE": -4.57}, "deepest_minimum_over_the_solid_metal_eV": {"r²SCAN+rVV10": -1.89}, "top_over_the_solid_metal_eV": {"r²SCAN+rVV10": 0.75}, "deepest_minimum_over_an_adatom_on_the_perfect_sheet_eV": {"r²SCAN+rVV10": -7.41, "HSE06+rVV10": -7.74, "rev-vdW-DF2": -8.07, "RPBE": -7.62}, "top_over_an_adatom_on_the_perfect_sheet_eV": {"r²SCAN+rVV10": -4.78, "HSE06+rVV10": -5.17, "rev-vdW-DF2": -5.28, "RPBE": -4.59}}, "agreement": {"barrier_from_above": "The 4 functionals span 0.46 eV (17% of r²SCAN+rVV10's value), and agree on the sign.", "binding_energy": "The 4 functionals span 1.03 eV (13% of r²SCAN+rVV10's value), and agree on the sign.", "top_over_the_free_atom": "The 4 functionals span 1.26 eV (24% of r²SCAN+rVV10's value), and agree on the sign."}, "rates": {"about": "log₁₀ of the passages a second of an atom at the upper landing, by Arrhenius's law with an assumed, and not calculated, attempt frequency of 10¹³ per second. It leaves out getting away on the far side, and the atom's leaving by easier ways.", "at_100_C": {"r²SCAN+rVV10": -22.7, "HSE06+rVV10": -21.7, "rev-vdW-DF2": -24.7, "RPBE": -27.9, "spread_in_decades": 6.2}, "at_400_C": {"r²SCAN+rVV10": -6.8, "HSE06+rVV10": -6.2, "rev-vdW-DF2": -7.9, "RPBE": -9.7, "spread_in_decades": 3.4}}, "landing_from_above": {"height_A": 1.16, "nearest_neighbours_A": {"C": [1.96, 1.96, 1.96]}, "guest_hirshfeld_moment_muB": 1.74, "guest_bader_charge_e": 1.26, "largest_move_of_a_sheet_atom_A": 0.25, "cell_moment_muB": {"r²SCAN+rVV10": 2.0, "HSE06+rVV10": 2.0, "rev-vdW-DF2": 2.0, "RPBE": 2.0}, "work_function_of_the_upper_face_eV": 4.06}, "top_of_the_path": {"height_A": -0.0, "nearest_neighbours_A": {"C": [1.85, 1.85, 1.85]}, "guest_hirshfeld_moment_muB": 1.82, "guest_bader_charge_e": 1.23, "largest_move_of_a_sheet_atom_A": 0.21, "cell_moment_muB": {"r²SCAN+rVV10": 2.0, "HSE06+rVV10": 2.0, "rev-vdW-DF2": 2.01, "RPBE": 2.0}, "work_function_of_the_upper_face_eV": 4.66, "energy_of_bending_the_sheet_alone_eV": 1.09}, "path": {"about": "From above to below, in r²SCAN+rVV10, without the finer mesh. Energies count from the landing from above, and the images' include the smearing's entropy.", "steps": [{"minimum_eV": 0.0, "height_A": 1.16, "nearest_neighbours_A": {"C": [1.96, 1.96, 1.96]}}, {"hop": "climbed", "top_eV": 2.65, "images_height_A": [1.16, 0.86, -0.0, -0.84, -1.16], "images_eV": [0.0, 0.45, 2.65, 0.5, 0.0], "images_cell_moment_muB": [2.0, 2.0, 2.0, 2.0, 2.0]}, {"minimum_eV": 0.0, "height_A": -1.16, "nearest_neighbours_A": {"C": [1.96, 1.96, 1.96]}}], "crosses_this_far_from_the_axis_A": 0.0}, "structures": {"about": "Cartesian positions in Å, from r²SCAN+rVV10, of the guest and of 24 of the sheet's atoms about its way.", "cell": [[15.318, 0.0, 0.0], [-7.659, 13.265, 0.0], [0.0, 0.0, 14.0]], "empty": ["C 1.42 -0.82 0.00", "C -1.27 2.25 0.00", "C 0.03 1.68 0.00", "C -1.28 3.72 0.00", "C 1.29 -2.23 0.00", "C 2.57 -2.97 0.00", "C 2.57 0.00 0.00", "C 3.85 -0.74 0.00", "C 1.30 2.27 0.00", "C 2.57 1.50 0.00", "C 0.00 4.45 0.00", "C 1.30 3.74 0.00", "C 3.84 -2.22 0.00", "C 3.83 2.22 0.00", "C -3.86 -0.76 0.00", "C -3.85 -2.23 0.00", "C -2.59 -2.99 0.00", "C -2.58 -0.03 0.00", "C -1.44 -0.87 0.00", "C -3.82 2.20 0.00", "C -2.55 1.47 0.00", "C 0.00 -4.43 0.00", "C -1.32 -2.26 0.00", "C -0.01 -2.98 0.00"], "landing_from_above": ["Mo 0.00 0.00 1.27", "C 1.44 -0.83 0.24", "C -1.30 2.28 0.08", "C 0.00 1.66 0.25", "C -1.30 3.73 0.00", "C 1.33 -2.27 0.07", "C 2.58 -2.99 -0.01", "C 2.63 -0.01 0.07", "C 3.88 -0.74 -0.01", "C 1.30 2.28 0.08", "C 2.57 1.49 0.06", "C 0.00 4.45 -0.01", "C 1.30 3.73 0.00", "C 3.86 -2.23 -0.01", "C 3.84 2.22 0.00", "C -3.88 -0.74 0.00", "C -3.86 -2.23 -0.01", "C -2.58 -2.99 -0.01", "C -2.63 -0.01 0.08", "C -1.44 -0.83 0.24", "C -3.84 2.22 0.00", "C -2.57 1.49 0.07", "C 0.00 -4.43 0.00", "C -1.33 -2.27 0.07", "C 0.00 -2.97 0.06"], "top_of_the_path": ["Mo 0.00 0.00 0.00", "C 1.60 -0.92 0.00", "C -1.33 2.36 0.00", "C 0.00 1.85 0.00", "C -1.32 3.79 0.00", "C 1.38 -2.33 0.00", "C 2.62 -3.04 0.00", "C 2.71 -0.03 0.00", "C 3.94 -0.75 0.00", "C 1.32 2.36 0.00", "C 2.60 1.50 0.00", "C 0.00 4.49 0.00", "C 1.32 3.79 0.00", "C 3.89 -2.25 0.00", "C 3.85 2.22 0.00", "C -3.94 -0.75 0.00", "C -3.89 -2.25 0.00", "C -2.62 -3.04 0.00", "C -2.71 -0.03 0.00", "C -1.60 -0.92 0.00", "C -3.85 2.22 0.00", "C -2.60 1.50 0.00", "C 0.00 -4.44 0.00", "C -1.38 -2.33 0.00", "C 0.00 -3.00 0.00"]}, "run_times": ["relaxation with r²SCAN+rVV10 in our DFT code (2 atoms): 4 s on 8 vCPUs (AMD EPYC).", "starting structures, relaxed by the learned potential PET-MAD-S 1.6 (71 atoms): 55 s on 4 vCPUs (AMD EPYC).", "r²SCAN+rVV10 relaxations in our DFT code, with searches for lower electronic states, 17 runs (71 to 72 atoms): 113 to 329 s each on 16 vCPUs (AMD EPYC, Intel Xeon).", "a search for resting places and paths, by the learned potential PET-MAD-S 1.6 (72 atoms): 486 s on 8 vCPUs (AMD EPYC).", "r²SCAN+rVV10 climbing elastic band in our DFT code, with a search for lower electronic states at its top (72 atoms): 608 s on 16 vCPUs (AMD EPYC).", "single points in our DFT code, with searches for lower electronic states, by r²SCAN+rVV10, rev-vdW-DF2, RPBE, 4 runs (1 to 72 atoms): 29 to 673 s each on 16 vCPUs (AMD EPYC).", "HSE06+rVV10 single point in our DFT code, started from r²SCAN+rVV10's, with searches for lower electronic states, 4 runs (1 to 72 atoms): 16 to 28 s each on one H200.", "single points in our DFT code, with searches for lower electronic states, by r²SCAN+rVV10 (71 atoms): 141 s on 16 vCPUs (AMD EPYC).", "r²SCAN+rVV10 relaxation of the solid metal in our DFT code (1 atoms): 9 s on 8 vCPUs (AMD EPYC)."]}